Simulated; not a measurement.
{"formula": "FeBO3", "space_group": "P6_3/mmc", "property": "band gap and magnetic moments under pressure", "method": {"name": "r²SCAN+U (U = 2.5 eV on Fe), from cells of slightly less and more volume with the shape and atoms relaxed, at 0 K", "program": "dft", "known_error": "In our tests of r²SCAN on nine mostly stiff crystals without moments, the gap's dE/d ln V was on average 1.0 eV from the measured one and its dE/dP 7 meV per GPa, though a soft crystal's error per GPa can be many times that, and those tests say nothing of a magnet's slopes."}, "notes": ["The remaining notes are on the crystal's structure and ground state.", "In our tests on oxides, the gap in r²SCAN with a U missed measured ones by 0.5 eV on average, and was about as often too wide as too narrow.", "r²SCAN+U can choose the wrong magnetic order, or give one to a crystal that really has none."], "caution": "Some of these results are doubtful; see the notes after them.", "structure": {"cell": {"a": 4.96, "c": 5.406}, "sites": [["Fe", "2a", 0, 0, 0], ["B", "2c", "1/3", "2/3", 0.25], ["O", "6h", 0.1737, 0.3474, 0.25]], "relaxed_in": "r²SCAN+U (U = 2.5 eV on Fe)", "starting_structure": "a calculated one from the Alexandria database"}, "values": {"gap_slope_with_pressure_meV_per_GPa": 19.7, "gap_slope_with_log_volume_eV": -3.25, "least_direct_gap_slope_with_log_volume_eV": -3.39, "log_moment_slope_with_log_volume": 0.09, "hydrostatic_bulk_modulus_GPa": 165}, "measured": ["Measured on FeBO3 (rhombohedral calcite-type, low-pressure high-spin, R-3c): bulk modulus 200.1 GPa (single crystal, 298 K, single-crystal XRD).", "Measured on FeBO3 (R-3c): bulk modulus 188 GPa (synchrotron powder XRD in a diamond anvil cell at room temperature)."], "ground_state": {"method": "r²SCAN+U", "program": "dft", "energy_above_hull_meV_per_atom": 148, "band_gap_eV": 1.83, "magnetic_order": "antiferromagnetic"}, "notes_on_the_results": {"notes": ["With 2% less and more volume (steps of 0.02 in ln V), and the shape and atoms relaxed, in the same magnetic order, the pressure changes by +3.45 and −3.17 GPa, which is a bulk modulus of 165 GPa. Each 1% of volume changes a by 0.25% and c by 0.50%.", "The r²SCAN+U gap changes by +64 meV when squeezed and by −66 meV when stretched, so dE/d ln V is −3.25 eV and dE/dP is 19.7 meV per GPa.", "The least direct gap changes by +65 meV when squeezed and by −71 meV when stretched, so its dE/d ln V is −3.39 eV and its dE/dP is 20.5 meV per GPa.", "The integral of the spin density's size, which is 0.91 μB per atom, changes by −0.19% when squeezed and by +0.16% when stretched, so d ln m/d ln V is 0.09.", "A small strain leads to a lower energy, so the structure may be unstable, and these results are for it with its symmetry kept.", "The remaining notes are on the crystal's structure and ground state.", "The crystal lies 148 meV per atom above another structure of this formula, a measured one (COD 1511131) in space group R-3c.", "A non-collinear magnetic order, of which none was calculated, is likely to be lower."]}, "run_times": {"this_property": ["r²SCAN+U relaxation in a fixed cell, 6 runs (20 atoms, 180 k-points, spin-polarised): from 16 s (2 steps) to 32 s (4 steps) on 16 vCPUs (Intel Xeon), summing to 2.1 min.", "r²SCAN+U single point with band energies, 3 runs (20 atoms, 180 k-points, spin-polarised): from 17 s to 28 s (both of those: bands at 55 k-points) on 16 vCPUs (Intel Xeon), summing to 65 s.", "Together these used 52 vCPU-minutes."]}}